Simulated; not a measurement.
{"what": "The passage of one HF molecule from the gas through graphene with a divacancy whose 4 rim atoms are replaced by N.", "series": ["Gases through graphene with a divacancy whose 4 rim atoms are replaced by N (the gas changes)", "HF through openings in graphene (the opening changes)"], "method": "Plane-wave PAW DFT in VASP 6.6.1, with Gaussian smearing of 0.05 eV, and a correction of the energy for the cell's dipole. Structures, and every value that names no other method, are from r²SCAN+rVV10 on a shifted 2×2 k-mesh, at its own lattice constant. Structures, paths and vibrations are on quicker settings (450 eV, coarser grids and softer datasets), and the values under energies are single points at 500 eV. At each minimum and top the next lower total moment was tried too. So was the next higher, if the free guest and the empty sheet have that much, if moments were opposed, or if the gap for turning a spin was under 1.2 eV. Where a low-lying state had two or more unpaired electrons on separate atoms, one start with those opposed was tried as well. The values of HSE06+D3(BJ), rev-vdW-DF2, RPBE+D3(0) are single points at those structures, from r²SCAN+rVV10's lowest spin state and any of another total within 0.4 eV, and not their own minima or saddles. D3 is added by the library dftd3, with no three-body term. Each value under energies includes the change that r²SCAN+rVV10 gave on a shifted 4×4 k-mesh. The periodic cell is neutral, with one guest, and the sheet free-standing, with no substrate or field. Spin is collinear, with no spin–orbit coupling. Energies are static, with no zero-point or thermal terms, except where they say so.", "search": "The learned potential PET-MAD-S 1.6 proposed the structures. It relaxed the gas from 36 random places and turns within the sheet, each at a fixed height and within 2.1 Å of the defect's middle, and from ten above it. From 2 of the lowest of those in which the gas and the sheet stayed whole, it pulled the gas out to both sides, which gave 2 whole ways through. r²SCAN+rVV10 followed the lowest from end to end, by our own optimiser: each image was relaxed across the path, with a spring to its proposed place, and the saddles of any highest humps were then converged with no spring. A saddle's order was tested only in the gas's own vibrations. Minima were relaxed in r²SCAN+rVV10 with every atom free and the cell fixed. No way was tried on which the gas comes out in pieces or changes atoms with the sheet, and reactions weren't searched for, so a lower route or minimum may exist.", "lab_check": "This kind missed four of its five marks against measurements, in r²SCAN+rVV10, one of them only for want of two rates. The barriers out of bilayer silica's cage for Ar, Kr and Xe are 1% under, 11% over and 22% over those that we infer from release temperatures on Ru (Zhong et al., Adv. Funct. Mater. 29, 1806583), so their rise from Ar to Xe is 57% too steep. Ten wells on graphene are 19% deeper in all than values scaled from graphite's, and neon's twice as deep. Three wells' heights are within 4%. Of twelve measured limits on rates through perfect sheets, ten are met, and for two we have no rate. We found no measured barrier for a known vacancy, boundary or hole, so those are unchecked.", "known_errors": "The search can miss a lower path or minimum. Eight random cases were searched again, harder and from another seed: seven gave the same within 2 meV, and one a top 16% higher. In cells 1.8 times as large, three cases on graphene and h-BN had tops and wells within 7%. The other functionals are at the main one's lattice constant, so part of their spread is strain. In graphene and h-BN, RPBE gains about 0.8 eV for each Å by which the sheet's bonds lengthen in all, which can be most of a low barrier, and rev-vdW-DF2 a third of that. On the chalcogenides that turns the relaxations' noise into up to 0.01 eV, or all of helium's well. ", "definitions": "Energies count from the free, relaxed gas and the empty sheet, unless they say otherwise. The path runs from above the sheet to below it. A height is that of the gas's centre of mass over the sheet's middle plane, as that lies about the opening. A well is a minimum in which the gas is whole, and none of its atoms lies within 1.2 times their covalent radii's sum of one of the sheet's. A minimum that fails that test counts as bonded, but for a noble gas's. The energy that is simply called the well's is that of the lowest before the path's first hump, or where the faces are alike, of any deeper one after its last, whose mirror image would come first. One within the opening is any between the first and last humps, and can lie outside the sheet. The contacts are the shortest, and the tightest for the atoms' covalent radii, and needn't be whole shells. An element's widening is the mean move, away from the gas and within the sheet's plane, of its atom that is nearest to the gas and any up to 0.3 Å further. A tilt is the angle of the line from its F to its H from the upward normal.", "empty_sheet": {"cell": "C66N4", "lattice_constant_A": 2.456, "faces_are_alike": true, "widest_straight_channel_radius_to_the_nuclei_A": 1.91, "buckling_A": 0.31, "cell_moment_muB": 0, "about": "It was relaxed from the lowest form that an earlier search, in our DFT code, had found from starts near the plain cut. One whose atoms have hopped to other sites could be lower.", "largest_move_as_the_opening_relaxed_A": 0.17}, "free_gas": {"bonds_A": ["F–H 0.928"], "moment_muB": 0}, "energies": {"top_over_the_free_gas_eV": {"r²SCAN+rVV10": 3.1, "HSE06+D3(BJ)": 3.6, "rev-vdW-DF2": 2.89, "RPBE+D3(0)": 3.12}, "well_over_the_free_gas_eV": {"r²SCAN+rVV10": -0.7, "HSE06+D3(BJ)": -0.59, "rev-vdW-DF2": -0.66, "RPBE+D3(0)": -0.62}, "top_over_the_well_eV": {"r²SCAN+rVV10": 3.8, "HSE06+D3(BJ)": 4.19, "rev-vdW-DF2": 3.55, "RPBE+D3(0)": 3.74}}, "agreement": {"top_over_the_free_gas": "The 4 functionals span 0.71 eV (23% of r²SCAN+rVV10's value), and agree on the sign.", "well_over_the_free_gas": "The 4 functionals span 0.11 eV (16% of r²SCAN+rVV10's value), and agree on the sign."}, "the_gas's_vibrations_per_cm": {"about": "Harmonic, with the sheet held still, and negative where imaginary. Those under about 100 are within the noise.", "free": [4121], "at_the_top": [378, 529, 1094, 1439, 1683], "along_the_path": -220}, "what_zero_point_energy_would_add_to_the_top_eV": 0.062, "rates": {"about": "Passages a second through one opening, from the gas at 1 bar, by harmonic transition-state theory with no tunnelling: the prefactor times exp(−top/kT). The prefactor has the ideal gas's free energy, and its vibrations and zero-point energy, free and at the top, with the sheet held still and soft or imaginary modes taken as at least 50 cm⁻¹. It counts one saddle, however many alike there are, and assumes that the opening is empty, so it's rough, by a factor of ten or more. A method whose rate would exceed that at which the gas arrives at the channel is left out.", "at_25_C": {"the_gas's_entropy_J_per_mol_K": 174, "log10_of_arrivals_per_s": 8.6, "log10_of_the_prefactor_per_s": 4.3, "log10_of_the_rate_per_s": {"r²SCAN+rVV10": -48.1, "HSE06+D3(BJ)": -56.6, "rev-vdW-DF2": -44.6, "RPBE+D3(0)": -48.4}, "spread_in_decades": 12.0}, "at_400_C": {"the_gas's_entropy_J_per_mol_K": 198, "log10_of_arrivals_per_s": 8.4, "log10_of_the_prefactor_per_s": 4.4, "log10_of_the_rate_per_s": {"r²SCAN+rVV10": -18.8, "HSE06+D3(BJ)": -22.6, "rev-vdW-DF2": -17.2, "RPBE+D3(0)": -19.0}, "spread_in_decades": 5.3}}, "well_before_the_top": {"height_A": 2.1, "from_the_axis_A": 0.44, "tilt_degrees": 156, "own_bonds_A": ["F–H 0.962"], "closest_contacts_A": ["H to N 1.79"], "bader_charge_e": -0.05, "largest_move_of_a_sheet_atom_A": 0.07, "cell_moment_muB": 0}, "top_of_the_path": {"height_A": -0.04, "from_the_axis_A": 0.15, "tilt_degrees": 67, "own_bonds_A": ["F–H 1.060"], "closest_contacts_A": ["H to N 1.24"], "bader_charge_e": 0.01, "widening_A": {"N": 0.09}, "largest_move_of_a_sheet_atom_A": 0.64, "cell_moment_muB": 0, "energy_of_deforming_the_sheet_alone_eV": 1.28}, "path": {"about": "In r²SCAN+rVV10 on the quicker settings and the coarser mesh, with the smearing's entropy. Here energies count from the first image, in which the gas is already near the sheet, at about -0.21 eV from the free gas. The images include the saddles that were climbed. The others are only roughly relaxed, on springs, and can lie a few per cent over those. Of two humps that mirror each other only one was climbed.", "images_height_A": [3.69, 3.18, 2.66, 2.14, 1.83, 1.28, 0.74, 0.25, -0.04, -0.74, -1.24, -1.74, -2.11, -2.65, -3.17, -3.69], "images_eV": [0.0, -0.16, -0.37, -0.52, -0.46, 0.16, 1.69, 3.04, 3.24, 2.02, 0.36, -0.4, -0.52, -0.36, -0.15, 0.0], "images_tilt_degrees": [162, 161, 159, 155, 145, 127, 107, 79, 67, 38, 28, 31, 25, 22, 18, 17], "saddles": [{"height_A": -0.04, "eV": 3.24}]}, "structures": {"about": "Cartesian positions in Å, from r²SCAN+rVV10, of the guest and then of 24 of the sheet's atoms about its way.", "cell": [[14.737, 0.0, 0.0], [-7.368, 12.762, 0.0], [0.0, 0.0, 14.0]], "empty": ["C -1.75 2.47 -0.07", "N -0.57 1.83 -0.16", "C -1.82 3.90 -0.04", "C 1.82 -3.90 0.04", "N 0.57 -1.83 0.15", "C 1.75 -2.47 0.07", "N 1.87 0.42 -0.16", "C 3.02 -0.28 -0.07", "C 0.58 2.49 -0.13", "C 1.87 1.75 -0.13", "C 0.62 3.92 -0.06", "C 2.99 -1.72 0.00", "C 4.29 0.38 -0.04", "C 3.08 2.50 -0.06", "C 4.31 1.79 -0.05", "C -4.29 -0.38 0.04", "C -3.08 -2.50 0.06", "C -3.02 0.28 0.07", "N -1.87 -0.42 0.15", "C -2.99 1.73 0.00", "C -0.62 -3.92 0.06", "C 0.60 -4.62 0.05", "C -1.87 -1.75 0.13", "C -0.58 -2.49 0.13"], "well_before_the_top": ["F -0.20 0.39 2.14", "H -0.54 0.19 1.26", "C -1.75 2.48 -0.08", "N -0.57 1.83 -0.20", "C -1.82 3.90 -0.06", "C 1.82 -3.90 0.06", "N 0.56 -1.83 0.17", "C 1.75 -2.47 0.07", "N 1.87 0.42 -0.20", "C 3.01 -0.28 -0.09", "C 0.58 2.49 -0.17", "C 1.87 1.75 -0.17", "C 0.62 3.91 -0.09", "C 2.99 -1.72 -0.01", "C 4.29 0.38 -0.05", "C 3.08 2.50 -0.08", "C 4.30 1.79 -0.06", "C -4.28 -0.38 0.06", "C -3.08 -2.50 0.07", "C -3.01 0.28 0.10", "N -1.87 -0.43 0.23", "C -2.99 1.73 0.02", "C -0.62 -3.92 0.08", "C 0.60 -4.62 0.06", "C -1.87 -1.76 0.16", "C -0.58 -2.50 0.16"], "top_of_the_path": ["F 0.17 -0.10 -0.08", "H -0.81 -0.02 0.33", "C -1.76 2.49 -0.28", "N -0.61 1.90 -0.63", "C -1.82 3.91 -0.19", "C 1.82 -3.91 0.12", "N 0.61 -1.94 0.72", "C 1.76 -2.48 0.26", "N 2.02 0.45 -0.77", "C 3.05 -0.28 -0.30", "C 0.58 2.50 -0.58", "C 1.91 1.77 -0.60", "C 0.63 3.91 -0.32", "C 2.98 -1.72 -0.02", "C 4.31 0.38 -0.15", "C 3.08 2.51 -0.29", "C 4.31 1.79 -0.19", "C -4.30 -0.37 0.20", "C -3.09 -2.51 0.36", "C -3.05 0.30 0.24", "N -1.96 -0.43 0.55", "C -2.99 1.73 -0.02", "C -0.63 -3.92 0.28", "C 0.60 -4.63 0.17", "C -1.88 -1.79 0.55", "C -0.58 -2.53 0.55"]}, "run_times": ["r²SCAN+rVV10 relaxations of the perfect sheet's unit in VASP, at eight lattice constants (2 atoms): 292 s on 8 vCPUs (AMD EPYC).", "r²SCAN+rVV10 relaxation in VASP, with any trials of other spin states, 5 runs (70 to 72 atoms): 850 to 2,334 s each on 16 vCPUs (AMD EPYC, Intel Xeon).", "r²SCAN+rVV10 relaxation in VASP, with any trials of other spin states (2 atoms): 159 s on 8 vCPUs (Intel Xeon).", "a search for resting places and paths, by the learned potential PET-MAD-S 1.6 (72 atoms): 460 s on 8 vCPUs (Intel Xeon).", "r²SCAN+rVV10 relaxation of one image across its path, in VASP, 16 runs (72 atoms): 334 to 1,187 s each on 16 vCPUs (AMD EPYC, Intel Xeon).", "r²SCAN+rVV10 search for a saddle in VASP, with the guest's vibrations and any trials of other spin states there (72 atoms): 3,936 s on 16 vCPUs (AMD EPYC).", "single points in VASP, with any trials of other spin states, by r²SCAN+rVV10, rev-vdW-DF2, RPBE+D3(0), 3 runs (70 to 72 atoms): 3,658 to 6,938 s each on 16 vCPUs (AMD EPYC, Intel Xeon).", "single points in VASP, with any trials of other spin states, by r²SCAN+rVV10, HSE06+D3(BJ), 3 runs (70 to 72 atoms): 1,982 to 2,880 s each on 32 vCPUs (AMD EPYC, Intel Xeon).", "single points in VASP, with any trials of other spin states, by r²SCAN+rVV10 (70 atoms): 1,482 s on 16 vCPUs (Intel Xeon).", "the guest's vibrations by finite differences, in r²SCAN+rVV10, in VASP (2 atoms): 469 s on 8 vCPUs (AMD EPYC).", "single points in VASP, with any trials of other spin states, by r²SCAN+rVV10, rev-vdW-DF2, RPBE+D3(0) (2 atoms): 163 s on 8 vCPUs (AMD EPYC).", "single points in VASP, with any trials of other spin states, by r²SCAN+rVV10, HSE06+D3(BJ) (2 atoms): 154 s on 8 vCPUs (AMD EPYC).", "single points in VASP, with any trials of other spin states, by r²SCAN+rVV10 (2 atoms): 62 s on 8 vCPUs (AMD EPYC)."]}